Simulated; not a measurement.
{"formula": "Rb3CeBi2Se6", "space_group": "C2/m", "property": "magnetic ordering temperature, exchange couplings and magnons", "method": {"name": "r²SCAN+rVV10 fit to collinear orders' energies, with a classical Monte Carlo", "program": "The DFT code and UppASD 6.0.2", "known_error": "Our tests had too few crystals with such spins to give its error."}, "notes": ["These values belong to the calculated collinear order, which may well not be the real one, and another order would have others.", "The remaining notes are on the crystal's structure and ground state.", "r²SCAN leaves the 4f electron of trivalent Ce at the Fermi level, which can make an insulator a metal. A partly filled 4f shell has several states in r²SCAN, and a calculation can end in one that is up to 0.1 eV per atom above the lowest.", "The ground state's two gaps alone don't show whether spin–orbit coupling has inverted the bands.", "With spin–orbit coupling a gap in r²SCAN+rVV10 is usually too narrow, unless the bands are inverted, so it needn't be nearer the real one than the gap without.", "r²SCAN+rVV10 can choose the wrong magnetic order, or give one to a crystal that really has none."], "caution": "Some of these results are doubtful; see the notes after them.", "values": {"curie_temperature_K": null}, "structure": {"cell": {"a": 7.492, "b": 12.98, "c": 8.296, "beta": 107.52}, "sites": [["Rb", "2a", 0, 0, 0], ["Rb", "4g", 0, 0.3333, 0], ["Ce", "2d", 0, 0.5, 0.5], ["Bi", "4h", 0, 0.1667, 0.5], ["Se", "4i", 0.2317, 0, 0.7045], ["Se", "8j", 0.2364, 0.3318, 0.7045]], "relaxed_in": "r²SCAN+rVV10", "starting_structure": "a calculated one from the Alexandria database"}, "ground_state": {"method": "r²SCAN+rVV10", "program": "dft", "energy_above_hull_meV_per_atom": 0, "magnetic_order": "ferromagnetic", "kind_of_order_is_decided_in_this_method": false}, "notes_on_the_results": {"notes": ["Those differ slightly, which adds to the error of any difference between the runs, and can by itself fail a check.", "Because of the f moments of Ce, none of the figures below is given as a value.", "The couplings are from the energies of collinear orders, with the relaxed crystal held. 10 runs were made, in cells of up to 24 atoms, of which 1 is left out, for moments that changed their sizes or directions. The k-meshes have 24 to 32 points.", "They are fitted to E = −Σ J e·e over pairs of unit vectors, so a positive J favours parallel spins. There are 4 couplings, out to 9.4 Å, which take in those of longer bonds. They have as many terms as there are energies, so nothing tests the fit. The spins are Ce 1.0 μB, by the orders' net moments. Spin–orbit coupling is left out, and the functional describes the f moments of Ce badly, so what follows may be far from the truth.", "No coupling reaches 0.01 meV, so its spins are as good as free, and there are no values.", "The remaining notes are on the crystal's structure and ground state.", "The magnetic order is undecided, since the lowest states are too close to rank with confidence. The spins lie 7.5 Å or more apart and hardly couple, so they would be paramagnetic at all but the lowest temperatures.", "Beside the open 4f shell of trivalent Ce, the gap in r²SCAN+rVV10 usually opens at the 4f levels, and one of this size was typically a third of HSE06's in our tests."]}, "run_times": {"this_property": ["r²SCAN+rVV10 single point, 6 runs (24 atoms, spin-polarised): from 92 s to 8.8 min (both of those: 30 k-points) on 16 vCPUs (Intel Xeon), summing to 28 min.", "r²SCAN+rVV10 single point, 4 runs (24 atoms, spin-polarised): from 38 s to 72 s (both of those: 32 k-points) on 16 vCPUs (Intel Xeon), summing to 3.7 min.", "Together these used 8.4 vCPU-hours."]}}